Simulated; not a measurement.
{"fragment": "CCHC(C)O", "formula": "C4HO", "face": "Ru(10-11)", "about": "Part of a network of reactions for the thermal atomic layer deposition of Ru on itself. The slab was cut from the crystal at rev-vdW-DF2's lattice (a = 2.711, c = 4.276 Å), and is 6.5 Å thick, with its lowest 50% of atoms held. In rev-vdW-DF2 its surface energy is 10% above that of the lowest face that was tried, (0001). In rev-vdW-DF2's tests of this slab with Cl, CO and an adatom, a finer k-mesh than the energies' moved an energy of adsorption by up to 0.02 eV (1.0%), a wider cell (where the site was the same) by 0.008 eV (0.4%), and more held layers by 0.09 eV (4.8%), where the percentages are of those energies' mean size.", "method": "Plane-wave PAW DFT. rev-vdW-DF2 made the structures and vibrations, from starts that learned potentials proposed, and r²SCAN+rVV10, optB88-vdW and RPBE are single points on those structures. optB88-vdW is close kin to rev-vdW-DF2, so their agreement shows little, and RPBE has no dispersion, so it binds large fragments too weakly. A star marks what is adsorbed. Each fragment is alone in its cell on a clean face, where a film that grows is crowded and rough. Energies are electronic, with no zero-point energy unless they say so. The slab is Ru56, with its lowest 28 atoms held, in a cell of 0.93 nm² by 22.5 Å, with a dipole correction. Its k-mesh is 2×2 shifted for structures and 3×3 for energies, which are extrapolated from a Gaussian smearing of 0.2 eV. Each energy had a search for lower electronic states. rev-vdW-DF2's also tested for a magnet, and the other methods have spin only where it found one. Free molecules and solids were relaxed in rev-vdW-DF2 too, in cells and meshes of their own, and each method has one cutoff for them and the slab. Atoms count as bonded within 1.22 times the sum of their covalent radii plus 0.1 Å, and hollows of different stacking aren't told apart. Wavenumbers are with the slab held still, so by the reduced mass the stretch of a bond to one of its atoms is too low, by up to about half where that atom is much the lighter.", "search": "The learned potential PET-MAD relaxed 112 starts, which were made by docking it at random sites. It then tried 96 changes to the lowest. Another learned potential relaxed 144 more starts. DFT relaxed 5 of the proposed structures.", "known_errors": ["Against 9 binding energies of H, O and small molecules on Ru, Rh and Ir, derived from measurements, the mean absolute error was 0.33 eV (29% of the mean size) in rev-vdW-DF2, 0.49 (43%) in r²SCAN+rVV10, 0.33 (29%) in optB88-vdW and 0.29 (25%) in RPBE. In rev-vdW-DF2, all of them were too strong. RPBE's error is mostly that of NH₃ and two alkanes, which it binds too weakly or not at all. In rev-vdW-DF2, 7 differences between them of over 0.2 eV (0.61 on average) were 25% off, and 100% had the right sign. So rev-vdW-DF2 missed our pass mark (0.2 eV and 25%, with differences under 50% off and 85% right in sign). Trends between faces are barely tested. No measured case had a halogen, a precursor or a large ligand, or was on Mo or a compound.", "A random 75 early fragments were searched again, about three times as hard and from another seed. In rev-vdW-DF2 that found a state over 0.1 eV lower (3% of a mean formation energy) in 6 of them, by at most 0.8 eV. The larger ones among them had had about 50 to 65 starts on PET-MAD, where later ones have 112."], "first_starts_that_became_something_else_on_PET-MAD": {"CCHCCO*": 4, "CHC(O)CC*": 1, "CHCC(C)O*": 1, "CCCCO* + H*": 1}, "formation_energy_eV": {"reaction": "4 CH4(g) + H2O(g) → CCHC(C)O* + 8.5 H2(g)", "rev-vdW-DF2": 3.9, "r²SCAN+rVV10": 4.42, "optB88-vdW": 4.06, "RPBE": 5.39, "range": "1.49 eV, 34% of their mean size (0.52 eV without RPBE)", "signs": "agree"}, "in_rev-vdW-DF2": {"bonded": "C to 4 Ru (×2); C to 1 Ru", "bonds_to_the_slab_Å": {"C1–Ru(s)": [2.11, 2.13, 2.16, 2.19], "C2–Ru(s)": [2.29], "C5–Ru(s)": [2.08, 2.12, 2.15, 2.21]}, "own_bonds_Å": {"C1–C2": 1.43, "C2–H3": 1.1, "C2–C4": 1.51, "C4–C5": 1.52, "C4–O6": 1.22}, "bader_charge_e": -1.27, "bader_charges_e": {"C1": -0.55, "C2": -0.12, "H3": 0.08, "C4": 1.0, "C5": -0.6, "O6": -1.08}, "work_function_eV": {"clean": 5.2, "with_it": 5.73}, "d_band_centre_of_the_bonded_atoms_when_clean_eV": -1.38, "largest_move_of_a_slab_atom_Å": 0.1, "wavenumbers_cm-1": "65 163 235 279 354 360 402 473 553 583 672 825 849 968 1114 1238 1649 3039", "poses_and_their_eV_above_it_on_the_structures_mesh": [["C to 4 Ru (×2); C to 1 Ru", 0.0], ["C to 4 Ru (×2); C to 1 Ru (×2); O to 1 Ru", 0.04], ["C to 4 Ru (×2); C to 1 Ru", 0.08], ["C to 3 Ru; C to 1 Ru; C to 4 Ru", 0.25]], "structure_Å": "C1 0.00 0.00 0.91; C2 0.72 -0.69 1.93; H3 1.36 -0.18 2.66; C4 0.39 -2.14 2.21; C5 -0.02 -2.76 0.89; O6 0.58 -2.71 3.26; Ru(s) 1.27 1.37 -0.25; Ru(s) 1.29 -1.34 -0.19; Ru(s) -1.37 1.36 0.06; Ru(s) -1.37 -1.37 0.03; Ru(s) 1.28 -4.06 -0.23; Ru(s) -1.38 -4.10 0.05"}, "run_times": ["a search for a fragment's poses with the learned potential PET-MAD (62 atoms): 318 s on 16 vCPUs (AMD EPYC).", "relaxations with a learned potential, and not DFT (62 atoms): 21 s on one shared H100.", "rev-vdW-DF2 relaxation of a slab, 6 runs (56 to 62 atoms): 27 to 101 s each on 16 vCPUs (AMD EPYC).", "rev-vdW-DF2 single point on a slab, with a search for lower electronic states, 4 runs (56 to 62 atoms): 19 to 395 s each on 16 vCPUs (AMD EPYC, Intel Xeon).", "r²SCAN+rVV10 single point on a slab, with a search for lower electronic states, 2 runs (56 to 62 atoms): 134 to 151 s each on 16 vCPUs (AMD EPYC).", "optB88-vdW single point on a slab, with a search for lower electronic states, 2 runs (56 to 62 atoms): 45 to 47 s each on 16 vCPUs (AMD EPYC).", "RPBE single point on a slab, with a search for lower electronic states, 2 runs (56 to 62 atoms): 65 s each on 16 vCPUs (AMD EPYC, Intel Xeon).", "rev-vdW-DF2 force constants of an adsorbate by finite differences in the DFT code (62 atoms): 642 s on 16 vCPUs (AMD EPYC)."]}